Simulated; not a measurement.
{"step": "Mo((CH3)3CN)2(N(CH3)2)2* + H* → Mo((CH3)3CN)2(N(CH3)2)* + HN(CH3)2*", "covered_by": "H*, 8 in the cell, or 4.6 a nm²", "face": "Mo(110)", "about": "Part of a network of reactions for the thermal atomic layer deposition of Mo on itself. The slab was cut from the crystal at rev-vdW-DF2's lattice (a = 3.149 Å), and is 6.7 Å thick, with its lowest 50% of atoms held. In rev-vdW-DF2's tests of this slab with Cl, CO and an adatom, a finer k-mesh than the energies' moved an energy of adsorption by up to 0.03 eV (1.5%), a wider cell (where the site was the same) by 0.02 eV (0.8%), and more held layers by 0.02 eV (0.9%), where the percentages are of those energies' mean size. ", "method": "Plane-wave PAW DFT in our DFT code. rev-vdW-DF2 made the structures and vibrations, from starts that learned potentials proposed, and r²SCAN+rVV10, optB88-vdW and RPBE are single points on those structures. optB88-vdW is close kin to rev-vdW-DF2, so their agreement shows little. RPBE has no dispersion, so it binds large fragments too weakly, to the slab and to each other. A star marks what is adsorbed. Energies are electronic, with no zero-point energy unless they say so. PET-MAD ran with D3 dispersion. The slab is Mo100, with its lowest 50 atoms held, in a cell of 1.75 nm² by 25 Å, with a dipole correction. Its k-mesh is 2×2 shifted for structures and 3×3 for energies, which are extrapolated from a Gaussian smearing of 0.2 eV. Each energy had a search for lower electronic states. rev-vdW-DF2's also tested for a magnet, and the other methods have spin only where it found one. In a bond or a structure the slab's atoms are marked (s) and the layer's (l), and z is from the slab's highest atom under the layer alone. Atoms count as bonded within 1.22 times the sum of their covalent radii plus 0.1 Å, and hollows of different stacking aren't told apart. Wavenumbers are with the slab held still, so by the reduced mass the stretch of a bond to one of its atoms is too low, by up to about half where that atom is much the lighter. The layer is held still too, so the stretch of a heavy atom's bond to one of its light atoms can be several times too low. The layer's copies are spectators, and whatever the equation names is added to them. Every structure has that same count, which stay whole on the slab but are arranged anew, and its energy is taken against the layer alone, as its own search arranged it, which needn't be the lowest way. What is added can squeeze the spectators into the rest of a small cell, which can cost more than on a wide face at this coverage. Only a metal atom that is added, bare or in a complex, may bond to spectators, and not if one of its ligands is their like. Any other bond to one counts as another species, and so as another step. Whether such a layer would form, or last at a process's temperature, isn't tested here. Each reactant and product is at its lowest found, in a cell of its own with the whole layer. But Mo((CH3)3CN)2(N(CH3)2)2* was sought by landing the free molecule, so a lower form may lie behind a barrier. A path may pass through such a form, and the values still count from the given one.", "the_layer_alone_in_rev-vdW-DF2": {"copies_by_their_bonds": {"H to 3 Mo": 8}}, "search": "The learned potential PET-MAD began 36 scans and 80 guesses with the bonds half made, tried tops in 32 further arrangements of the spectators, and refined the lowest. DFT tried 1 of its lowest paths, and a lower one may exist. Moves between sites, of the spectators too, are taken to be faster than the step.", "known_errors": ["Against 15 barriers of small molecules on Ru, Rh, Ir and NiAl, derived from measurements (three are those of functionals that match molecular beams, one of them RPBE), the mean absolute error was 0.41 eV (46% of the mean size) in rev-vdW-DF2, 0.50 (55%) in r²SCAN+rVV10, 0.35 (39%) in optB88-vdW and 0.16 (18%) in RPBE. On average rev-vdW-DF2 put the 7 from the gas 0.56 eV (77%) too low, the 5 splittings on the surface 0.29 eV (31%) too low and the 3 recombinations 0.28 eV (22%) too high. In rev-vdW-DF2, 29 differences between them of over 0.2 eV (0.87 on average) were 58% off, and 86% had the right sign. So rev-vdW-DF2 missed our pass mark (0.2 eV and 25%, with differences under 50% off and 85% right in sign). RPBE met it. Trends between faces are barely tested. No measured case had a halogen, a precursor or a large ligand, or was on Mo or a silicide.", "In all 26 whole reactions that were checked against tabulated enthalpies (of metal halides, carbonyls and RuO₄), all four methods put the way from the gaseous precursor to the film too far uphill, by a mean 1.6 to 1.9 eV a molecule (47% to 57% of the mean size). Their spread doesn't show this error, and how it's shared among the steps is unknown.", "That check is of clean faces. Among spectators only two values were checked, water's binding among O on Ru and CO's barrier to burning among O on Rh (with 0.44 of a layer, against the measured 0.5), and the mean absolute error was 0.18 eV (20% of the mean size) in rev-vdW-DF2, 0.33 (37%) in r²SCAN+rVV10, 0.18 (21%) in optB88-vdW and 0.27 (30%) in RPBE. These are too few for a pass.", "A lower arrangement may exist. A fragment that is no step's reactant has seldom had such a start.", "Of 161 random states and tops on covered faces, a search twice as long from another seed found one lower by over 0.1 eV for 29 (18%), by 1.12 eV at most, and only a higher one for 25. It found one for 1 of the 2 that had none.", "In 14 random cases with no spin in the narrower cells, VASP's r²SCAN+rVV10 gave the saddles' heights over their two ends within 0.008 eV of this program's on average (1.0% of their mean size), and 0.04 eV at worst."], "outcome": "The top is a saddle that was converged on DFT's forces, with a negative curvature along its mode. DFT relaxations from its two sides gave the structures before and after it. Those could stop at 0.05 eV/Å, so either may be a shelf and no true minimum. It's the highest point of a path of several stages, not all of which DFT followed.", "top_above_the_reactants_eV": {"covered": {"rev-vdW-DF2": 1.56, "r²SCAN+rVV10": 1.69, "optB88-vdW": 1.55, "RPBE": 1.44, "range": "0.25 eV, 16% of their mean size (0.14 eV without RPBE)"}}, "rates": {"about": "By transition-state theory, at kT/h over the highest in free energy of the top and the two sides, with no tunnelling, diffusion or count of equivalent paths. Where two fragments meet, a constant is per site, and is to be multiplied by both coverages. The adsorbate's atoms vibrate harmonically on a rigid slab, with imaginary modes and those under 50 cm⁻¹ raised to that, which understates the entropy of what is loosely bound. They leave out the layer's own vibrations and the entropy of its arrangements. The products apart have no energy here, so no rise to them is counted.", "°C": [200, 300, 400], "forward": {"rev-vdW-DF2_zero_point_change_to_the_top_eV": -0.01, "rev-vdW-DF2_prefactor_over_the_top_at_300_°C_per_s": "2.9e+13", "log10_rate_constant_per_s": {"rev-vdW-DF2": [-3.2, -0.2, 1.9], "r²SCAN+rVV10": [-4.5, -1.3, 0.9], "optB88-vdW": [-3.1, -0.1, 2.0], "RPBE": [-1.9, 0.8, 2.8], "range": [2.6, 2.1, 1.9], "range_without_RPBE": [1.4, 1.2, 1.1]}}}, "in_rev-vdW-DF2": {"apart": {"Mo((CH3)3CN)2(N(CH3)2)2*": "Mo to 4 Mo; N to 1 Mo (×4)", "H*": "H to 3 Mo"}, "along_the_path": {"before": {"eV_against_the_top_on_the_structures_mesh": -0.91, "parting_Mo1–N34_Å": 2.15, "forming_N34–H48_Å": 2.18, "bonded": "Mo to 4 Mo; N to 1 Mo (×4); H to 3 Mo"}, "top": {"eV_against_the_top_on_the_structures_mesh": 0.0, "parting_Mo1–N34_Å": 2.28, "forming_N34–H48_Å": 1.33, "bonded": "Mo to 4 Mo; N to 1 Mo (×4); H to 1 Mo"}, "after": {"eV_against_the_top_on_the_structures_mesh": -0.37, "parting_Mo1–N34_Å": 2.43, "forming_N34–H48_Å": 1.05, "bonded": "Mo to 4 Mo; N to 1 Mo (×3)"}}, "at_the_top": {"bonds_to_the_slab_Å": {"Mo1–Mo(s)": [2.68, 2.7, 2.82, 2.82], "N15–Mo(s)": [1.97], "N29–Mo(s)": [1.97], "N34–Mo(s)": [2.52], "N43–Mo(s)": [2.19], "H48–Mo(s)": [1.93]}, "own_bonds_Å": {"C2–C6": 1.54, "C6–C7": 1.54, "C6–C11": 1.54, "Mo1–N15": 2.08, "C6–N15": 1.49, "C16–C20": 1.54, "C20–C21": 1.54, "C20–C25": 1.54, "Mo1–N29": 2.08, "C20–N29": 1.5, "Mo1–N34": 2.28, "C30–N34": 1.47, "N34–C35": 1.48, "Mo1–N43": 2.19, "C39–N43": 1.46, "N43–C44": 1.46, "N34–H48": 1.33}, "bader_charge_e": -1.4, "bader_charges_e": {"Mo1": 1.15, "C2": 0.02, "C6": 0.35, "C7": 0.02, "C11": 0.02, "N15": -1.12, "C16": 0.02, "C20": 0.34, "C21": 0.02, "C25": 0.01, "N29": -1.12, "C30": 0.29, "N34": -1.02, "C35": 0.29, "C39": 0.28, "N43": -1.1, "C44": 0.27}, "work_function_eV": {"the_layer_alone": 4.85, "with_it": 3.54}, "wavenumbers_cm-1": "1115i 54 64 70 74 85 93 99 109 129 131 148 173 181 186 188 191 195 203 213 220 223 229 239 246 257 260 265 269 274 280 295 331 333 338 342 366 375 409 410 412 434 491 494 503 507 521 531 539 554 762 765 769 879 881 882 885 894 895 906 908 918 934 986 992 997 999 1001 1010 1054 1071 1101 1109 1119 1125 1134 1135 1163 1167 1168 1181 1186 1189 1317 1322 1326 1330 1349 1354 1357 1370 1373 1387 1394 1397 1401 1401 1404 1410 1413 1415 1419 1423 1427 1433 1435 1438 1441 1449 1457 1468 1473 1481 1497 2777 2816 2853 2856 2872 2873 2874 2890 2898 2901 2904 2914 2931 2936 2939 2973 2974 2976 2981 2985 2994 2998 2999 3001 3004 3021 3066 3068 3069 3079", "to_the_nearest_spectators_Å": ["H24–H(l) 2.19", "H18–H(l) 2.34", "H13–H(l) 2.47"]}}, "notes": ["Some of the clean face's values are from a cell of another width.", "The clean face's top is no saddle."], "doubts": ["Some of these results are doubtful; see the notes after them."], "notes_on_the_results": {"doubts": ["Past the top the new bond has formed, but the products are still joined. DFT didn't follow the rest of the way, so the barrier may be too low."]}, "run_times": ["a search for a fragment's layers with the learned potential PET-MAD (142 atoms): 2,122 s on 16 vCPUs (AMD EPYC).", "anneals by molecular dynamics, and relaxations with a learned potential, and not DFT (108 atoms): 107 s on one shared H100.", "relaxations with a learned potential, and not DFT (108 atoms): 2 s on one shared H100.", "rev-vdW-DF2 relaxation of a slab in our DFT code, 4 runs (108 atoms): 71 to 119 s each on 16 vCPUs (AMD EPYC).", "rev-vdW-DF2 single point on a slab in our DFT code, with a search for lower electronic states, 3 runs (108 to 156 atoms): 48 to 680 s each on 16 vCPUs (AMD EPYC).", "a search for a fragment's poses with the learned potential PET-MAD (147 atoms): 1,526 s on 16 vCPUs (AMD EPYC).", "a search for a step's saddles with the learned potential PET-MAD, 2 runs (148 to 156 atoms): 4,543 to 6,810 s each on 16 vCPUs (AMD EPYC).", "a search for a fragment's poses among spectators with the learned potential PET-MAD (155 atoms): 1,338 s on 16 vCPUs (AMD EPYC).", "rev-vdW-DF2 search for a saddle and its ends in our DFT code, with the learned potential PET-MAD choosing the steps (156 atoms): 1,016 s on 16 vCPUs (AMD EPYC).", "a run of our DFT code that needed more memory (108 atoms): 444 s on 16 vCPUs (AMD EPYC).", "rev-vdW-DF2 single point on a slab in our DFT code, with a search for lower electronic states (108 atoms): 205 s on 32 vCPUs (AMD EPYC).", "r²SCAN+rVV10 single point on a slab in our DFT code, with a search for lower electronic states, 2 runs (108 to 156 atoms): 216 to 367 s each on 16 vCPUs (AMD EPYC).", "optB88-vdW single point on a slab in our DFT code, with a search for lower electronic states, 2 runs (108 to 156 atoms): 85 to 171 s each on 16 vCPUs (AMD EPYC).", "RPBE single point on a slab in our DFT code, with a search for lower electronic states, 2 runs (108 to 156 atoms): 67 to 136 s each on 16 vCPUs (AMD EPYC).", "rev-vdW-DF2 force constants of an adsorbate by finite differences in our DFT code, 8 runs (156 atoms): 1,360 to 2,146 s each on 16 vCPUs (AMD EPYC)."]}